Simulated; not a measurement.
{"series": "surface segregation, as the crystal changes (dopant: Ga; face: (111)-2×2 with adatoms; cover: none)", "what_changes": "the crystal", "about": "These values are gathered from the members' own records, and the series may have further members that aren't given here. A pair of members is compared in the methods that have both. The methods disagree on it if two put it in opposite orders, each by more than any stated margin, and it's otherwise too close to tell if one is within that margin. Signs are counted likewise. A percentage is null where the mean size is within the margin. Agreement between methods doesn't show that they're right.", "quantities": [{"quantity": "the segregation energy from a deep layer to the lowest site in the outermost layer of the atoms that it replaces, with any cover left in place, in eV", "methods_and_checks": ["Plane-wave PAW DFT on slabs in the DFT code, with no zero-point terms. The structures were relaxed with r²SCAN+rVV10, and any other method is a single point on those. This sort of step missed our check against measurements. Against 6 measured segregation enthalpies on Si(001) and Ge(001), r²SCAN+rVV10 was off by 0.29 eV on average (53% of their mean size), and too low in 4. On the same structures the error was 0.30 eV (53%) in HSE06-D3(BJ), 0.26 eV (47%) in rev-vdW-DF2, 0.28 eV (51%) in RPBE. Of 9 differences over 0.3 eV between those cases, r²SCAN+rVV10 had the right sign in 8, and was off by 0.39 eV (72%) on average. The references are all one laboratory's, from growth that may not have reached equilibrium, and no compound was checked. RPBE has no dispersion term, so can put a state that dispersion binds, as it does a large adsorbed molecule, far too high. The methods' agreement is therefore also counted without it. "], "members": [{"member": "Ge", "note": "Its own record lists a doubt.", "r²SCAN+rVV10": -0.15, "HSE06-D3(BJ)": -0.23, "rev-vdW-DF2": -0.15, "RPBE": -0.2}, {"member": "Si", "note": "Its own record lists a doubt. Its deep reference's carrier is trapped far from the dopant, so the value depends on that depth.", "r²SCAN+rVV10": -1.04, "HSE06-D3(BJ)": -1.19, "rev-vdW-DF2": -1.08, "RPBE": -1.13}], "agreement": {"margin": 0.03, "all methods but RPBE": {"on_each_member's_sign": {"agree": 2, "disagree": 0}, "on_each_pair's_order": {"agree": 1, "disagree": 0}}, "all methods": {"on_each_member's_sign": {"agree": 2, "disagree": 0}, "on_each_pair's_order": {"agree": 1, "disagree": 0}}, "HSE06-D3(BJ) against r²SCAN+rVV10": {"on_each_member's_sign": {"agree": 2, "disagree": 0}, "on_each_pair's_order": {"agree": 1, "disagree": 0}, "mean_difference": -0.115, "mean_absolute_difference_as_percent_of_the_mean_size": 19.3, "mean_absolute_difference_in_changes_between_members_as_percent_of_their_mean_size": 7.9}, "rev-vdW-DF2 against r²SCAN+rVV10": {"on_each_member's_sign": {"agree": 2, "disagree": 0}, "on_each_pair's_order": {"agree": 1, "disagree": 0}, "mean_difference": -0.02, "mean_absolute_difference_as_percent_of_the_mean_size": 3.4, "mean_absolute_difference_in_changes_between_members_as_percent_of_their_mean_size": 4.5}, "RPBE against r²SCAN+rVV10": {"on_each_member's_sign": {"agree": 2, "disagree": 0}, "on_each_pair's_order": {"agree": 1, "disagree": 0}, "mean_difference": -0.07, "mean_absolute_difference_as_percent_of_the_mean_size": 11.8, "mean_absolute_difference_in_changes_between_members_as_percent_of_their_mean_size": 4.5}}}, {"quantity": "the segregation energy from a deep layer to the lowest site in the second outermost layer of the atoms that it replaces, with any cover left in place, in eV", "methods_and_checks": ["Plane-wave PAW DFT on slabs in the DFT code, with no zero-point terms. The structures were relaxed with r²SCAN+rVV10, and any other method is a single point on those. This sort of step missed our check against measurements. Against 6 measured segregation enthalpies on Si(001) and Ge(001), r²SCAN+rVV10 was off by 0.29 eV on average (53% of their mean size), and too low in 4. On the same structures the error was 0.30 eV (53%) in HSE06-D3(BJ), 0.26 eV (47%) in rev-vdW-DF2, 0.28 eV (51%) in RPBE. Of 9 differences over 0.3 eV between those cases, r²SCAN+rVV10 had the right sign in 8, and was off by 0.39 eV (72%) on average. The references are all one laboratory's, from growth that may not have reached equilibrium, and no compound was checked. RPBE has no dispersion term, so can put a state that dispersion binds, as it does a large adsorbed molecule, far too high. The methods' agreement is therefore also counted without it. "], "members": [{"member": "Ge", "note": "Its own record lists a doubt.", "r²SCAN+rVV10": -0.04, "HSE06-D3(BJ)": -0.28, "rev-vdW-DF2": 0.27, "RPBE": 0.23}, {"member": "Si", "note": "Its own record lists a doubt. Its deep reference's carrier is trapped far from the dopant, so the value depends on that depth.", "r²SCAN+rVV10": -0.69, "HSE06-D3(BJ)": -0.83, "rev-vdW-DF2": -0.64, "RPBE": -0.67}], "agreement": {"margin": 0.03, "all methods but RPBE": {"on_each_member's_sign": {"agree": 1, "disagree": 1}, "on_each_pair's_order": {"agree": 1, "disagree": 0}}, "all methods": {"on_each_member's_sign": {"agree": 1, "disagree": 1}, "on_each_pair's_order": {"agree": 1, "disagree": 0}}, "HSE06-D3(BJ) against r²SCAN+rVV10": {"on_each_member's_sign": {"agree": 2, "disagree": 0}, "on_each_pair's_order": {"agree": 1, "disagree": 0}, "mean_difference": -0.19, "mean_absolute_difference_as_percent_of_the_mean_size": 52.1, "mean_absolute_difference_in_changes_between_members_as_percent_of_their_mean_size": 15.4}, "rev-vdW-DF2 against r²SCAN+rVV10": {"on_each_member's_sign": {"agree": 1, "disagree": 1}, "on_each_pair's_order": {"agree": 1, "disagree": 0}, "mean_difference": 0.18, "mean_absolute_difference_as_percent_of_the_mean_size": 49.3, "mean_absolute_difference_in_changes_between_members_as_percent_of_their_mean_size": 40.0}, "RPBE against r²SCAN+rVV10": {"on_each_member's_sign": {"agree": 1, "disagree": 1}, "on_each_pair's_order": {"agree": 1, "disagree": 0}, "mean_difference": 0.145, "mean_absolute_difference_as_percent_of_the_mean_size": 39.7, "mean_absolute_difference_in_changes_between_members_as_percent_of_their_mean_size": 38.5}}}]}